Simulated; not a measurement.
{"fragment": "Co(NO)", "formula": "CoNO", "covered_by": "Si*, 18 in the cell, or 15.4 a nm²", "face": "CoSi(100)", "about": "Part of a network of reactions for the thermal atomic layer deposition of CoSi on itself. The slab was cut from the crystal at rev-vdW-DF2's lattice (a = 4.419 Å), and is 7.5 Å thick, with its lowest 50% of atoms held and Co and Si outermost. In rev-vdW-DF2 it had the lowest surface energy, by only 1 to 3%, of 29 endings of 6 low-index faces that aren't polar, each in its smallest cell, at chemical potentials midway between those of the film's equilibria with its two neighbouring solids. In rev-vdW-DF2's tests of this slab with Cl, CO and an adatom, a finer k-mesh than the energies' moved an energy of adsorption by up to 0.008 eV (0.5%), a wider cell (where the site was the same) by 0.005 eV (0.3%), and more held layers by 0.01 eV (0.7%), where the percentages are of those energies' mean size. The clean slab has no moment in rev-vdW-DF2, but r²SCAN+rVV10 has a magnetic state that is 20 meV an atom lower, which isn't used.", "method": "Plane-wave PAW DFT in our DFT code. rev-vdW-DF2 made the structures and vibrations, from starts that learned potentials proposed, and r²SCAN+rVV10, optB88-vdW and RPBE are single points on those structures. optB88-vdW is close kin to rev-vdW-DF2, so their agreement shows little. RPBE has no dispersion, so it binds large fragments too weakly, to the slab and to each other. A star marks what is adsorbed. Energies are electronic, with no zero-point energy unless they say so. PET-MAD ran with D3 dispersion. The slab is Co48Si48, with its lowest 48 atoms held, in a cell of 1.17 nm² by 27.5 Å, with a dipole correction. Its k-mesh is 2×2 shifted for structures and 3×3 for energies, which are extrapolated from a Gaussian smearing of 0.2 eV. Each energy had a search for lower electronic states. rev-vdW-DF2's also tested for a magnet, and the other methods have spin only where it found one. In a bond or a structure the slab's atoms are marked (s) and the layer's (l), and z is from the slab's highest atom under the layer alone. Atoms count as bonded within 1.22 times the sum of their covalent radii plus 0.1 Å, and hollows of different stacking aren't told apart. Wavenumbers are with the slab held still, so by the reduced mass the stretch of a bond to one of its atoms is too low, by up to about half where that atom is much the lighter. The layer is held still too, so the stretch of a heavy atom's bond to one of its light atoms can be several times too low. The layer serves as the surface. Its atoms stay near their places in the lowest arrangement found in which all touch the slab, and none of the slab's moves by over about 1.8 Å. Each energy is taken against that layer alone. Whatever the equation names is added to the whole layer. Whether such a layer would form, or last at a process's temperature, isn't tested here.", "the_layer_alone_in_rev-vdW-DF2": {"copies_by_their_bonds": {"Si to 1 Co and 1 Si": 10, "Si to 1 Co and 2 Si": 2, "Si to 2 Co and 2 Si": 2, "Si to 2 Co and 3 Si": 2, "Si to 2 Co and 1 Si": 1, "Si to 1 Co": 1}, "contacts_of_bonding_length_between_copies": {"Si–Si": 27}}, "known_errors": ["Against 9 binding energies of H, O and small molecules on Ru, Rh and Ir, derived from measurements, the mean absolute error was 0.33 eV (29% of the mean size) in rev-vdW-DF2, 0.49 (43%) in r²SCAN+rVV10, 0.33 (29%) in optB88-vdW and 0.29 (25%) in RPBE. In rev-vdW-DF2, all of them were too strong. RPBE's error is mostly that of NH₃ and two alkanes, which it binds too weakly or not at all. In rev-vdW-DF2, 7 differences between them of over 0.2 eV (0.61 on average) were 25% off, and 100% had the right sign. So rev-vdW-DF2 missed our pass mark (0.2 eV and 25%, with differences under 50% off and 85% right in sign). Trends between faces are barely tested. No measured case had a halogen, a precursor or a large ligand, or was on Mo or a compound.", "In all 26 whole reactions that were checked against tabulated enthalpies (of metal halides, carbonyls and RuO₄), all four methods put the way from the gaseous precursor to the film too far uphill, by a mean 1.6 to 1.9 eV a molecule (47% to 57% of the mean size). Their spread doesn't show this error, and how it's shared among the steps is unknown.", "That check is of clean faces. Among spectators only two values were checked, water's binding among O on Ru and CO's barrier to burning among O on Rh (with 0.44 of a layer, against the measured 0.5), and the mean absolute error was 0.18 eV (20% of the mean size) in rev-vdW-DF2, 0.33 (37%) in r²SCAN+rVV10, 0.18 (21%) in optB88-vdW and 0.27 (30%) in RPBE. These are too few for a pass.", "A lower arrangement may exist. A fragment that is no step's reactant has seldom had such a start.", "Of 161 random states and tops on covered faces, a search twice as long from another seed found one lower by over 0.1 eV for 29 (18%), by 1.12 eV at most, and only a higher one for 25. It found one for 1 of the 2 that had none.", "In 14 random cases with no spin in the narrower cells, VASP's r²SCAN+rVV10 gave the saddles' heights over their two ends within 0.008 eV of this program's on average (1.0% of their mean size), and 0.04 eV at worst."], "search": "The learned potential PET-MAD relaxed 112 starts, and then 64 changes to the lowest. Another learned potential relaxed the lowest again, with more starts. DFT relaxed 5 of the proposed structures.", "reaction": "Co(solid) + NH3(g) + H2O(g) → Co(NO)* + 2.5 H2(g)", "its_energy_eV": {"covered": {"rev-vdW-DF2": 1.14, "r²SCAN+rVV10": 1.5, "optB88-vdW": 1.04, "RPBE": 1.75, "range": "0.71 eV, 52% of their mean size (0.46 eV without RPBE)", "signs": "agree"}, "clean": {"rev-vdW-DF2": 2.23, "r²SCAN+rVV10": 2.75, "optB88-vdW": 2.15, "RPBE": 2.6}}, "rise_from_the_clean_face_eV": {"rev-vdW-DF2": -1.09, "r²SCAN+rVV10": -1.25, "optB88-vdW": -1.11, "RPBE": -0.86, "range": "0.39 eV, 36% of their mean size (0.16 eV without RPBE)", "signs": "agree"}, "in_rev-vdW-DF2": {"bonded": "Co to 5 Si; N to 1 Si; O to 1 Si", "bonded_on_the_clean_face": "Co to 2 Co and 2 Si; N to 1 Co", "bonds_to_the_slab_Å": {"Co1–Si(l)": [2.07, 2.23, 2.36, 2.42, 2.73], "N2–Si(l)": [1.79], "O3–Si(l)": [1.7]}, "own_bonds_Å": {"Co1–N2": 1.85, "N2–O3": 1.45}, "bader_charge_e": -2.16, "bader_charges_e": {"Co1": -0.31, "N2": -0.88, "O3": -0.97}, "work_function_eV": {"the_layer_alone": 4.58, "with_it": 4.79}, "structure_Å": "Co1 0.00 0.00 2.89; N2 -1.81 0.28 3.21; O3 -2.74 -0.82 3.27; Si(l) -2.12 1.36 1.82; Si(l) 2.09 0.54 2.32; Si(l) 0.10 2.22 1.93; Si(l) -0.02 -0.84 1.00; Si(l) 0.61 -2.28 2.92; Si(l) -3.36 -1.22 1.74"}, "doubts": ["Some of these results are doubtful; see the notes after them."], "notes_on_the_results": {"doubts": ["Co(NO)* moves an atom of the slab or the layer by 0.82 Å, so it doesn't simply lie on the face as that was cut."]}, "run_times": ["a search for a fragment's layers with the learned potential PET-MAD (120 atoms): 4,148 s on 16 vCPUs (AMD EPYC).", "anneals by molecular dynamics, and relaxations with a learned potential, and not DFT (114 atoms): 152 s on one shared H100.", "relaxations with a learned potential, and not DFT, 2 runs (114 to 117 atoms): 2 to 23 s each on one shared H100.", "rev-vdW-DF2 relaxation of a slab in our DFT code, 10 runs (114 to 117 atoms): 94 to 655 s each on 16 vCPUs (AMD EPYC, Intel Xeon).", "rev-vdW-DF2 single point on a slab in our DFT code, with a search for lower electronic states, 4 runs (114 to 117 atoms): 37 to 1,071 s each on 16 vCPUs (AMD EPYC, Intel Xeon).", "a search for a fragment's poses with the learned potential PET-MAD (117 atoms): 1,614 s on 16 vCPUs (Intel Xeon).", "r²SCAN+rVV10 single point on a slab in our DFT code, with a search for lower electronic states, 2 runs (114 to 117 atoms): 203 to 432 s each on 16 vCPUs (AMD EPYC, Intel Xeon).", "optB88-vdW single point on a slab in our DFT code, with a search for lower electronic states, 2 runs (114 to 117 atoms): 96 to 168 s each on 16 vCPUs (Intel Xeon).", "RPBE single point on a slab in our DFT code, with a search for lower electronic states, 2 runs (114 to 117 atoms): 49 to 358 s each on 16 vCPUs (AMD EPYC, Intel Xeon).", "rev-vdW-DF2 force constants of an adsorbate by finite differences in our DFT code (117 atoms): 742 s on 16 vCPUs (Intel Xeon)."]}